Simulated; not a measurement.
{"series": "Core levels after adsorption of the compounds MI4 on bare NiSi(010), in the setting Pnma, whose b is the shortest axis", "what_changes": "the central atom M", "about": "These values are gathered from the members' own records, and the series may have further members that aren't given here. A pair of members is compared in the methods that have both. The methods disagree on it if two put it in opposite orders, each by more than any stated margin, and it's otherwise too close to tell if one is within that margin. Signs are counted likewise. A percentage is null where the mean size is within the margin. Agreement between methods doesn't show that they're right.", "quantities": [{"quantity": "shift of the named atom's line from the free molecule's, in eV", "methods_and_checks": ["Plane-wave PAW DFT in VASP 6.6.1, as the difference of total energies with and without a core hole, corrected on a surface for the hole's periodic images. Each functional takes the same structure, which r²SCAN+rVV10 in our DFT code relaxed, mostly from a learned potential's proposal. Each element's binding energies are tied to one measured line, so the functionals' agreement on their size shows little, and it's their changes between members that test them. The runs have a frozen core, and on our test molecules r²SCAN's 2p shifts of Al, Si, P and S were on average 6 to 7% larger than all-electron PySCF's, by up to 0.6 eV, and some metals' were off by as large a share or more. A small shift whose initial- and final-state parts nearly cancel can be off by a larger one. A member with unlike atoms of an element gives the sort that its note names. Unless the quantity names an element, that atom can be of another element from one member to the next, as the one that binds comes first. Outside metals each face has its own zero, its vacuum level, so a change of binding energy between faces includes that of their potentials, and spectra wouldn't show it as it stands. Members can differ in their site and coverage, and their own records have the known errors."], "members": [{"member": "SiI4", "note": "2p3/2 of Si in SiI4, bonded to 4 I, and to Si of the surface; counted from free SiI4's Si bonded to 4 I; its own record has a doubt; its sort is unchecked against measurements", "r²SCAN": -3.3, "RPBE": -3.23, "PBEsol": -3.12}, {"member": "TiI4", "note": "The runs have no spin, and for such a Ti cases with and without spin compare poorly.", "RPBE": -3.78, "PBEsol": -3.64}, {"member": "HfI4", "note": "4f7/2 of Hf in HfI4, bonded to 4 I, and to 3 Si and 4 Ni of the surface; counted from free HfI4's Hf bonded to 4 I; its own record has a doubt; its sort is unchecked against measurements", "r²SCAN": -3.16, "RPBE": -3.06, "PBEsol": -2.95}]}, {"quantity": "I 3d5/2 binding energy from the Fermi level, in eV", "methods_and_checks": ["Plane-wave PAW DFT in VASP 6.6.1, as the difference of total energies with and without a core hole, corrected on a surface for the hole's periodic images. Each functional takes the same structure, which r²SCAN+rVV10 in our DFT code relaxed, mostly from a learned potential's proposal. Each element's binding energies are tied to one measured line, so the functionals' agreement on their size shows little, and it's their changes between members that test them. The runs have a frozen core, and on our test molecules r²SCAN's 2p shifts of Al, Si, P and S were on average 6 to 7% larger than all-electron PySCF's, by up to 0.6 eV, and some metals' were off by as large a share or more. A small shift whose initial- and final-state parts nearly cancel can be off by a larger one. A member with unlike atoms of an element gives the sort that its note names. Unless the quantity names an element, that atom can be of another element from one member to the next, as the one that binds comes first. Outside metals each face has its own zero, its vacuum level, so a change of binding energy between faces includes that of their potentials, and spectra wouldn't show it as it stands. Members can differ in their site and coverage, and their own records have the known errors."], "members": [{"member": "SiI4", "note": "3d5/2 of I in SiI4, bonded to Si, and to Ni of the surface; its own record has a doubt; its sort is unchecked against measurements", "r²SCAN": 619.59, "RPBE": 619.64, "PBEsol": 619.65}, {"member": "TiI4", "note": "", "r²SCAN": 619.18, "RPBE": 619.27, "PBEsol": 619.29}, {"member": "HfI4", "note": "3d5/2 of I in HfI4, bonded to Hf, and to Si of the surface; its own record has a doubt; its sort is unchecked against measurements", "r²SCAN": 619.46, "RPBE": 619.52, "PBEsol": 619.53}], "agreement": {"margin": 0.1, "all methods": {"on_each_member's_sign": {"agree": 3, "disagree": 0}, "on_each_pair's_order": {"agree": 3, "disagree": 0}}, "RPBE against r²SCAN": {"on_each_member's_sign": {"agree": 3, "disagree": 0}, "on_each_pair's_order": {"agree": 3, "disagree": 0}, "mean_difference": 0.0667, "mean_absolute_difference_as_percent_of_the_mean_size": 0.0, "mean_absolute_difference_in_changes_between_members_as_percent_of_their_mean_size": 9.8}, "PBEsol against r²SCAN": {"on_each_member's_sign": {"agree": 3, "disagree": 0}, "on_each_pair's_order": {"agree": 3, "disagree": 0}, "mean_difference": 0.08, "mean_absolute_difference_as_percent_of_the_mean_size": 0.0, "mean_absolute_difference_in_changes_between_members_as_percent_of_their_mean_size": 12.2}}}, {"quantity": "shift from the substrate's own line, of a surface atom that the species has changed, in eV", "methods_and_checks": ["Plane-wave PAW DFT in VASP 6.6.1, as the difference of total energies with and without a core hole, corrected on a surface for the hole's periodic images. Each functional takes the same structure, which r²SCAN+rVV10 in our DFT code relaxed, mostly from a learned potential's proposal. Each element's binding energies are tied to one measured line, so the functionals' agreement on their size shows little, and it's their changes between members that test them. The runs have a frozen core, and on our test molecules r²SCAN's 2p shifts of Al, Si, P and S were on average 6 to 7% larger than all-electron PySCF's, by up to 0.6 eV, and some metals' were off by as large a share or more. A small shift whose initial- and final-state parts nearly cancel can be off by a larger one. A member with unlike atoms of an element gives the sort that its note names. Unless the quantity names an element, that atom can be of another element from one member to the next, as the one that binds comes first. Outside metals each face has its own zero, its vacuum level, so a change of binding energy between faces includes that of their potentials, and spectra wouldn't show it as it stands. Members can differ in their site and coverage, and their own records have the known errors."], "members": [{"member": "SiI4", "note": "2p3/2 of surface Ni bonded to 4 Si, and to I of the species; its own record has a doubt; its sort is unchecked against measurements", "r²SCAN": -0.75, "RPBE": -0.72, "PBEsol": -0.71}, {"member": "TiI4", "note": "2p3/2 of surface Ni bonded to 4 Si, and to I and Ti of the species; its own record has a doubt; its sort is unchecked against measurements", "r²SCAN": -0.63, "RPBE": -0.61, "PBEsol": -0.6}, {"member": "HfI4", "note": "2p3/2 of surface Ni bonded to 4 Si, and to I and Hf of the species; its own record has a doubt; its sort is unchecked against measurements", "r²SCAN": -0.64, "RPBE": -0.61, "PBEsol": -0.6}], "agreement": {"margin": 0.1, "all methods": {"on_each_member's_sign": {"agree": 3, "disagree": 0}, "on_each_pair's_order": {"agree": 2, "disagree": 0, "too_close_to_tell": 1}}, "RPBE against r²SCAN": {"on_each_member's_sign": {"agree": 3, "disagree": 0}, "on_each_pair's_order": {"agree": 2, "disagree": 0, "too_close_to_tell": 1}, "mean_difference": 0.0267, "mean_absolute_difference_as_percent_of_the_mean_size": 4.0, "mean_absolute_difference_in_changes_between_members_as_percent_of_their_mean_size": null}, "PBEsol against r²SCAN": {"on_each_member's_sign": {"agree": 3, "disagree": 0}, "on_each_pair's_order": {"agree": 2, "disagree": 0, "too_close_to_tell": 1}, "mean_difference": 0.0367, "mean_absolute_difference_as_percent_of_the_mean_size": 5.4, "mean_absolute_difference_in_changes_between_members_as_percent_of_their_mean_size": null}}}]}